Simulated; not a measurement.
{"formula": "Sc5CoIr4", "space_group": "P4/mmm", "property": "electric field gradients and quadrupole couplings", "method": {"name": "r²SCAN", "program": "dft", "known_error": "These runs use the DFT code's usual PAW data, as the ground state did."}, "notes": ["The gradients are for atoms at rest. Vzz is the tensor's principal value of largest size. A coupling is the size of eQVzz/h, for the isotope's tabulated quadrupole moment Q (Stone, IAEA, INDC(NDS)-0833, 2021). A site's number counts its element's sites in the structure's order.", "Spin–orbit coupling is left out, which can move the gradients at and beside Ir. In our tests it moved some heavy elements' by next to nothing, and Bi's in Bi₂Se₃ by over half.", "The gradients are those of the magnetic state, whose order, uneven filling of the orbitals or slight distortion can give a site a gradient or an asymmetry that the structure's symmetry forbids. Where it makes a site's atoms differ, the largest is given. An NQR line leaves out the hyperfine field of that order, which would split it.", "The remaining notes are on the crystal's structure and ground state.", "r²SCAN puts the magnetic metals Cr, Fe and Co too low in energy beside many of their compounds, so one that has been made can seem unstable, most of all where that element is among its competing phases.", "r²SCAN can give a metal moments that are too large, or that the real one lacks, and can choose the wrong order."], "caution": "Some of these results are doubtful; see the notes after them.", "structure": {"cell": {"a": 3.183, "c": 16.175}, "sites": [["Sc", "1a", 0, 0, 0], ["Sc", "2g", 0, 0, 0.2019], ["Sc", "2g", 0, 0, 0.4034], ["Co", "1d", 0.5, 0.5, 0.5], ["Ir", "2h", 0.5, 0.5, 0.1008], ["Ir", "2h", 0.5, 0.5, 0.3027]], "relaxed_in": "r²SCAN", "starting_structure": "a calculated one from the Alexandria database"}, "values": {"sites": {"Sc1": {"Vzz_1e21_V_per_m2": -0.46, "asymmetry": 0.0, "isotope": "45Sc", "quadrupole_coupling_size_MHz": 2.47, "highest_NQR_line_MHz": 0.529}, "Sc2": {"Vzz_1e21_V_per_m2": -0.46, "asymmetry": 0.0, "isotope": "45Sc", "quadrupole_coupling_size_MHz": 2.43, "highest_NQR_line_MHz": 0.52}, "Sc3": {"Vzz_1e21_V_per_m2": -0.14, "asymmetry": 0.0, "isotope": "45Sc", "quadrupole_coupling_size_MHz": 0.721, "highest_NQR_line_MHz": 0.154}, "Co": {"Vzz_1e21_V_per_m2": 1.65, "asymmetry": 0.0, "isotope": "59Co", "quadrupole_coupling_size_MHz": 16.8, "highest_NQR_line_MHz": 3.59}, "Ir1": {"Vzz_1e21_V_per_m2": 4.23, "asymmetry": 0.0, "Vzz_axis": "along c", "isotope": "191Ir", "quadrupole_coupling_size_MHz": 83.4, "highest_NQR_line_MHz": 41.7}, "Ir2": {"Vzz_1e21_V_per_m2": 2.27, "asymmetry": 0.0, "Vzz_axis": "along c", "isotope": "191Ir", "quadrupole_coupling_size_MHz": 44.9, "highest_NQR_line_MHz": 22.4}}}, "ground_state": {"method": "r²SCAN", "program": "dft", "energy_above_hull_meV_per_atom": 15, "magnetic_order": "ferromagnetic"}, "notes_on_the_results": {"notes": ["By Löwdin's projections in the DFT code, Ir1's d orbitals hold 8.12 electrons, and dxy + dx²−y² − (dxz + dyz)/2 − dz² is −0.03, with z along the axis of Vzz; Ir2's d orbitals hold 8.12 electrons, and dxy + dx²−y² − (dxz + dyz)/2 − dz² is −0.03, with z along the axis of Vzz. These counts move charge from anions to cations, so they compare only between sites with like neighbours, and to about 0.03 electron. A positive imbalance makes Vzz more positive, but uneven p orbitals, which aren't counted, often outweigh it.", "The gradient at Ir1 and Ir2 is less sure than the known error says.", "At Sc1, Sc2, Sc3 and Co, a coarser mesh of k-points may change the gradient by up to a quarter, or by 0.04 × 10²¹ V/m² where it is small."]}, "run_times": {"this_property": ["r²SCAN single point with electric field gradients (10 atoms, 2,400 k-points, spin-polarised): 89 s on 16 vCPUs (Intel Xeon).", "r²SCAN single point with electric field gradients on a coarser k-mesh as a check (10 atoms, 1,176 k-points, spin-polarised): 2.0 min on 4 vCPUs (Intel Xeon).", "r²SCAN single point (10 atoms, 968 k-points, spin-polarised): 39 s on 16 vCPUs (AMD EPYC).", "Together these used 42 vCPU-minutes."]}}